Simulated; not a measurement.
{"series": "Core levels after a step on β-Si₃N₄(0001) with 6.0 NH₂ and 6.0 NH per nm²: first ZrL₄ binds at N–H and loses L as HL; and in this step NH₃ replaces the grafted group's L with NH₂, releasing HL", "what_changes": "the ligand L", "about": "These values are gathered from the members' own records, and the series may have further members that aren't given here. A pair of members is compared in the methods that have both. The methods disagree on it if two put it in opposite orders, each by more than any stated margin, and it's otherwise too close to tell if one is within that margin. Signs are counted likewise. A percentage is null where the mean size is within the margin. Agreement between methods doesn't show that they're right.", "quantities": [{"quantity": "Zr 3d5/2 binding energy from the clean face's vacuum level, in eV", "methods_and_checks": ["Plane-wave PAW DFT in VASP 6.6.1, as the difference of total energies with and without a core hole, corrected on a surface for the hole's periodic images. Each functional takes the same structure, which r²SCAN+rVV10 in our DFT code relaxed, mostly from a learned potential's proposal. Each element's binding energies are tied to one measured line, so the functionals' agreement on their size shows little, and it's their changes between members that test them. The runs have a frozen core, and on our test molecules r²SCAN's 2p shifts of Al, Si, P and S were on average 6 to 7% larger than all-electron PySCF's, by up to 0.6 eV, and some metals' were off by as large a share or more. A small shift whose initial- and final-state parts nearly cancel can be off by a larger one. A member with unlike atoms of an element gives the sort that its note names. Unless the quantity names an element, that atom can be of another element from one member to the next, as the one that binds comes first. Outside metals each face has its own zero, its vacuum level, so a change of binding energy between faces includes that of their potentials, and spectra wouldn't show it as it stands. Members can differ in their site and coverage, and their own records have the known errors."], "members": [{"member": "Cl", "note": "3d5/2 of Zr in Cl2H2NZr, bonded to N and 2 Cl, and to 4 N of the surface; its sort is unchecked against measurements", "r²SCAN": 184.97, "HSE06": 184.95, "PBEsol": 184.57}, {"member": "NEtMe", "note": "3d5/2 of Zr in C6H18N3Zr, bonded to 3 N, and to 2 N of the surface; its sort is unchecked against measurements", "r²SCAN": 184.19, "HSE06": 184.16, "PBEsol": 183.87}, {"member": "NMe₂", "note": "3d5/2 of Zr in C4H14N3Zr, bonded to 3 N, and to 2 N of the surface; its sort is unchecked against measurements", "r²SCAN": 184.18, "HSE06": 184.14, "PBEsol": 183.85}], "agreement": {"margin": 0.1, "all methods": {"on_each_member's_sign": {"agree": 3, "disagree": 0}, "on_each_pair's_order": {"agree": 2, "disagree": 0, "too_close_to_tell": 1}}, "HSE06 against r²SCAN": {"on_each_member's_sign": {"agree": 3, "disagree": 0}, "on_each_pair's_order": {"agree": 2, "disagree": 0, "too_close_to_tell": 1}, "mean_difference": -0.03, "mean_absolute_difference_as_percent_of_the_mean_size": 0.0, "mean_absolute_difference_in_changes_between_members_as_percent_of_their_mean_size": 2.5}, "PBEsol against r²SCAN": {"on_each_member's_sign": {"agree": 3, "disagree": 0}, "on_each_pair's_order": {"agree": 2, "disagree": 0, "too_close_to_tell": 1}, "mean_difference": -0.35, "mean_absolute_difference_as_percent_of_the_mean_size": 0.2, "mean_absolute_difference_in_changes_between_members_as_percent_of_their_mean_size": 10.1}}}, {"quantity": "N 1s binding energy from the clean face's vacuum level, in eV", "methods_and_checks": ["Plane-wave PAW DFT in VASP 6.6.1, as the difference of total energies with and without a core hole, corrected on a surface for the hole's periodic images. Each functional takes the same structure, which r²SCAN+rVV10 in our DFT code relaxed, mostly from a learned potential's proposal. Each element's binding energies are tied to one measured line, so the functionals' agreement on their size shows little, and it's their changes between members that test them. The runs have a frozen core, and on our test molecules r²SCAN's 2p shifts of Al, Si, P and S were on average 6 to 7% larger than all-electron PySCF's, by up to 0.6 eV, and some metals' were off by as large a share or more. A small shift whose initial- and final-state parts nearly cancel can be off by a larger one. A member with unlike atoms of an element gives the sort that its note names. Unless the quantity names an element, that atom can be of another element from one member to the next, as the one that binds comes first. Outside metals each face has its own zero, its vacuum level, so a change of binding energy between faces includes that of their potentials, and spectra wouldn't show it as it stands. Members can differ in their site and coverage, and their own records have the known errors."], "members": [{"member": "Cl", "note": "1s of N in Cl2H2NZr, bonded to 2 H and Zr; its sort is unchecked against measurements", "r²SCAN": 400.88, "HSE06": 400.88, "PBEsol": 400.96}, {"member": "NEtMe", "note": "1s of N in C6H18N3Zr, bonded to 2 H and Zr; its sort is unchecked against measurements", "r²SCAN": 401.11, "HSE06": 401.12, "PBEsol": 401.18}, {"member": "NMe₂", "note": "1s of N in C4H14N3Zr, bonded to 2 H and Zr; its sort is unchecked against measurements", "r²SCAN": 401.05, "HSE06": 401.06, "PBEsol": 401.13}], "agreement": {"margin": 0.1, "all methods": {"on_each_member's_sign": {"agree": 3, "disagree": 0}, "on_each_pair's_order": {"agree": 2, "disagree": 0, "too_close_to_tell": 1}}, "HSE06 against r²SCAN": {"on_each_member's_sign": {"agree": 3, "disagree": 0}, "on_each_pair's_order": {"agree": 2, "disagree": 0, "too_close_to_tell": 1}, "mean_difference": 0.00667, "mean_absolute_difference_as_percent_of_the_mean_size": 0.0, "mean_absolute_difference_in_changes_between_members_as_percent_of_their_mean_size": 4.3}, "PBEsol against r²SCAN": {"on_each_member's_sign": {"agree": 3, "disagree": 0}, "on_each_pair's_order": {"agree": 2, "disagree": 0, "too_close_to_tell": 1}, "mean_difference": 0.0767, "mean_absolute_difference_as_percent_of_the_mean_size": 0.0, "mean_absolute_difference_in_changes_between_members_as_percent_of_their_mean_size": 4.3}}}, {"quantity": "shift from the substrate's own line, of a surface atom that the species has changed, in eV", "methods_and_checks": ["Plane-wave PAW DFT in VASP 6.6.1, as the difference of total energies with and without a core hole, corrected on a surface for the hole's periodic images. Each functional takes the same structure, which r²SCAN+rVV10 in our DFT code relaxed, mostly from a learned potential's proposal. Each element's binding energies are tied to one measured line, so the functionals' agreement on their size shows little, and it's their changes between members that test them. The runs have a frozen core, and on our test molecules r²SCAN's 2p shifts of Al, Si, P and S were on average 6 to 7% larger than all-electron PySCF's, by up to 0.6 eV, and some metals' were off by as large a share or more. A small shift whose initial- and final-state parts nearly cancel can be off by a larger one. A member with unlike atoms of an element gives the sort that its note names. Unless the quantity names an element, that atom can be of another element from one member to the next, as the one that binds comes first. Outside metals each face has its own zero, its vacuum level, so a change of binding energy between faces includes that of their potentials, and spectra wouldn't show it as it stands. Members can differ in their site and coverage, and their own records have the known errors."], "members": [{"member": "Cl", "note": "1s of surface N bonded to 2 Si, and to Zr of the species; its sort is unchecked against measurements", "r²SCAN": -0.74, "HSE06": -0.72, "PBEsol": -0.67}, {"member": "NEtMe", "note": "1s of surface N bonded to H and Si, and to Zr of the species; its sort is unchecked against measurements", "r²SCAN": -0.26, "HSE06": -0.24, "PBEsol": -0.24}, {"member": "NMe₂", "note": "1s of surface N bonded to H and Si, and to Zr of the species; its sort is unchecked against measurements", "r²SCAN": -0.27, "HSE06": -0.26, "PBEsol": -0.26}], "agreement": {"margin": 0.1, "all methods": {"on_each_member's_sign": {"agree": 3, "disagree": 0}, "on_each_pair's_order": {"agree": 2, "disagree": 0, "too_close_to_tell": 1}}, "HSE06 against r²SCAN": {"on_each_member's_sign": {"agree": 3, "disagree": 0}, "on_each_pair's_order": {"agree": 2, "disagree": 0, "too_close_to_tell": 1}, "mean_difference": 0.0167, "mean_absolute_difference_as_percent_of_the_mean_size": 3.9, "mean_absolute_difference_in_changes_between_members_as_percent_of_their_mean_size": 2.1}, "PBEsol against r²SCAN": {"on_each_member's_sign": {"agree": 3, "disagree": 0}, "on_each_pair's_order": {"agree": 2, "disagree": 0, "too_close_to_tell": 1}, "mean_difference": 0.0333, "mean_absolute_difference_as_percent_of_the_mean_size": 7.9, "mean_absolute_difference_in_changes_between_members_as_percent_of_their_mean_size": 12.5}}}, {"quantity": "C 1s binding energy from the clean face's vacuum level, in eV", "methods_and_checks": ["Plane-wave PAW DFT in VASP 6.6.1, as the difference of total energies with and without a core hole, corrected on a surface for the hole's periodic images. Each functional takes the same structure, which r²SCAN+rVV10 in our DFT code relaxed, mostly from a learned potential's proposal. Each element's binding energies are tied to one measured line, so the functionals' agreement on their size shows little, and it's their changes between members that test them. The runs have a frozen core, and on our test molecules r²SCAN's 2p shifts of Al, Si, P and S were on average 6 to 7% larger than all-electron PySCF's, by up to 0.6 eV, and some metals' were off by as large a share or more. A small shift whose initial- and final-state parts nearly cancel can be off by a larger one. A member with unlike atoms of an element gives the sort that its note names. Unless the quantity names an element, that atom can be of another element from one member to the next, as the one that binds comes first. Outside metals each face has its own zero, its vacuum level, so a change of binding energy between faces includes that of their potentials, and spectra wouldn't show it as it stands. Members can differ in their site and coverage, and their own records have the known errors."], "members": [{"member": "NEtMe", "note": "1s of C in C6H18N3Zr, bonded to 3 H and N; its sort is unchecked against measurements", "r²SCAN": 289.24, "HSE06": 289.22, "PBEsol": 289.24}, {"member": "NMe₂", "note": "1s of C in C4H14N3Zr, bonded to 3 H and N; its sort is unchecked against measurements", "r²SCAN": 289.21, "HSE06": 289.2, "PBEsol": 289.2}], "agreement": {"margin": 0.1, "all methods": {"on_each_member's_sign": {"agree": 2, "disagree": 0}, "on_each_pair's_order": {"agree": 0, "disagree": 0, "too_close_to_tell": 1}}, "HSE06 against r²SCAN": {"on_each_member's_sign": {"agree": 2, "disagree": 0}, "on_each_pair's_order": {"agree": 0, "disagree": 0, "too_close_to_tell": 1}, "mean_difference": -0.015, "mean_absolute_difference_as_percent_of_the_mean_size": 0.0, "mean_absolute_difference_in_changes_between_members_as_percent_of_their_mean_size": null}, "PBEsol against r²SCAN": {"on_each_member's_sign": {"agree": 2, "disagree": 0}, "on_each_pair's_order": {"agree": 0, "disagree": 0, "too_close_to_tell": 1}, "mean_difference": -0.005, "mean_absolute_difference_as_percent_of_the_mean_size": 0.0, "mean_absolute_difference_in_changes_between_members_as_percent_of_their_mean_size": null}}}]}